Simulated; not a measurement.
{"formula": "Ba2Ga3Te6O16F5", "space_group": "P4/mbm", "property": "electric field gradients and quadrupole couplings", "method": {"name": "r²SCAN", "program": "dft", "known_error": "In our tests on 74 crystals, 83 quadrupole couplings of various elements lay typically 10% from the measured ones, and within 25% four times in five, though small ones can be far off."}, "notes": ["The gradients are for atoms at rest. Vzz is the tensor's principal value of largest size. A coupling is the size of eQVzz/h, for the isotope's tabulated quadrupole moment Q (Stone, IAEA, INDC(NDS)-0833, 2021). A site's number counts its element's sites in the structure's order.", "Spin–orbit coupling is left out, which can move the gradients at and beside Te. In our tests it moved some heavy elements' by next to nothing, and Bi's in Bi₂Se₃ by over half.", "The remaining notes are on the crystal's structure and ground state.", "The gap in r²SCAN is typically 20 to 30% too narrow, by our tests."], "structure": {"cell": {"a": 8.942, "c": 11.758}, "sites": [["Ba", "4g", 0.1663, 0.6663, 0], ["Ga", "2b", 0, 0, 0.5], ["Ga", "4e", 0, 0, 0.1672], ["Te", "4h", 0.1881, 0.6881, 0.5], ["Te", "8k", 0.3372, 0.8372, 0.2559], ["O", "8j", 0.1009, 0.188, 0.5], ["O", "8k", 0.1977, 0.6977, 0.3208], ["O", "16l", 0.0855, 0.2011, 0.149], ["F", "2a", 0, 0, 0], ["F", "4e", 0, 0, 0.3274], ["F", "4f", 0, 0.5, 0.1339]], "relaxed_in": "r²SCAN", "starting_structure": "a calculated one from the Open Quantum Materials Database"}, "values": {"sites": {"Ba": {"Vzz_1e21_V_per_m2": 9.2, "asymmetry": 0.47, "isotope": "137Ba", "quadrupole_coupling_size_MHz": 52.5, "highest_NQR_line_MHz": 27.2}, "Ga1": {"Vzz_1e21_V_per_m2": 12.8, "asymmetry": 0.0, "Vzz_axis": "along c (towards a neighbouring F)", "isotope": "69Ga", "quadrupole_coupling_size_MHz": 52.9, "highest_NQR_line_MHz": 26.5}, "Ga2": {"Vzz_1e21_V_per_m2": 4.58, "asymmetry": 0.0, "Vzz_axis": "along c (towards a neighbouring F)", "isotope": "69Ga", "quadrupole_coupling_size_MHz": 18.9, "highest_NQR_line_MHz": 9.46}, "Te1": {"Vzz_1e21_V_per_m2": -51.4, "asymmetry": 0.37}, "Te2": {"Vzz_1e21_V_per_m2": -49.8, "asymmetry": 0.16}, "O1": {"Vzz_1e21_V_per_m2": 11.3, "asymmetry": 0.64, "isotope": "17O", "quadrupole_coupling_size_MHz": 7.0, "highest_NQR_line_MHz": 1.97}, "O2": {"Vzz_1e21_V_per_m2": 9.99, "asymmetry": 0.59, "isotope": "17O", "quadrupole_coupling_size_MHz": 6.18, "highest_NQR_line_MHz": 1.75}, "O3": {"Vzz_1e21_V_per_m2": 11.9, "asymmetry": 0.47, "isotope": "17O", "quadrupole_coupling_size_MHz": 7.37, "highest_NQR_line_MHz": 2.13}, "F1": {"Vzz_1e21_V_per_m2": 12.1, "asymmetry": 0.0}, "F2": {"Vzz_1e21_V_per_m2": 13.3, "asymmetry": 0.0}, "F3": {"Vzz_1e21_V_per_m2": -2.77, "asymmetry": 0.11}}}, "ground_state": {"method": "r²SCAN", "program": "dft", "energy_above_hull_meV_per_atom": 0, "magnetic_order": "none"}, "notes_on_the_results": {"notes": ["By Löwdin's projections, Ga1's p orbital along the axis of Vzz holds 0.38 electrons, and the two across it 0.45 each on average; Ga2's p orbital along the axis of Vzz holds 0.36 electrons, and the two across it 0.46 each on average. These counts move charge from anions to cations, so they compare only between sites with like neighbours, and to about 0.03 electron. In our tests an imbalance of under 0.2 electron followed the gradient poorly."]}, "run_times": {"this_property": ["r²SCAN single point with electric field gradients (64 atoms, 54 k-points): 50 s on 16 vCPUs (Intel Xeon).", "r²SCAN single point (64 atoms, 54 k-points): 33 s on 16 vCPUs (AMD EPYC).", "Together these used 22 vCPU-minutes."]}}